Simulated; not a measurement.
{"formula": "Rh2PtB2", "space_group": "Cc", "property": "optical response and colour of a metal", "method": {"name": "r²SCAN", "program": "dft", "known_error": "In our tests on 21 metals, its reflectance near 633 nm missed the measured one by 4 percentage points in the median, but by 19 to 28 in copper, TiN and AuAl₂, and in an earlier test by 38 in VN."}, "notes": ["The spectrum is that of independent particles, without local fields or spin–orbit coupling. The free electrons' damping isn't calculated, but taken as 0.1 eV. The transitions between bands are smeared by 0.1 eV, and their lifetimes, which would smooth peaks and dips, are left out.", "A reflectance is a flat surface's at normal incidence, and the colour is that of its mirror reflection in daylight. They and ε are means over polarisations. The film is free-standing and has that mean ε, and the sunlight is AM1.5G. The sphere is far smaller than the wavelength, and a value for a range is a mean over photon energy. The dip is the lowest clear local minimum from 390 to 750 nm, and its place is only rough.", "The lowest plasmon is taken as the first energy at which ε₁ rises through zero with an ε₂ under 2, or under 5 if that zero is sharp. The strongest peak of energy loss can lie far higher. Over 8 eV ε₁ often grazes zero, so the plasmon can be many eV wide, and another zero could have counted. Its energy hasn't been tested against measurement."], "structure": {"cell": {"a": 9.365, "b": 5.36, "c": 5.515, "beta": 124.2}, "sites": [["Rh", "4a", 0, 0.0727, 0], ["Rh", "4a", 0.1765, 0.3975, 0.5004], ["Pt", "4a", 0.3547, 0.0718, 0.9989], ["B", "4a", 0.1027, 0.2477, 0.7827], ["B", "4a", 0.2468, 0.2569, 0.2184]], "relaxed_in": "r²SCAN", "starting_structure": "a calculated one from the Alexandria database"}, "values": {"unscreened_plasma_energy_of_free_electrons_eV": 3.14, "least_unscreened_plasma_energy_over_polarisations_eV": 3.0, "polarisation_of_plasmon_and_onset": "in the direction in which the crystal conducts best", "lowest_plasmon_eV": 23.26, "interband_onset_eV": null, "reflectance_percent": {"450 nm": 42, "550 nm": 42, "633 nm": 49, "650 nm": 51}, "permittivity_at_633_nm": {"ε1": 0.18, "ε2": 15}, "dip_in_reflectance": {"wavelength_nm": 520, "reflectance_percent": 41}, "interband_ε2": {"0.5 eV": 99, "0.75 eV": 37, "1 eV": 28, "1.25 eV": 23, "1.5 eV": 23, "2 eV": 15, "3 eV": 16, "5 eV": 11}, "colour_CIELAB": {"L*": 72, "a*": 5, "b*": 1, "C*": 5}, "sunlight_absorbed_by_an_opaque_piece_percent": 45, "daylight_through_a_10_nm_film_percent": 32, "width_of_hyperbolic_range_eV": 0.0, "absorption_of_a_small_sphere_in_water_um2_per_um3": {"400 to 700 nm": 14, "700 to 1350 nm": 5.9}, "mean_interband_ε2_from_800_to_2500_nm": 34}, "ground_state": {"method": "r²SCAN", "program": "dft", "energy_above_hull_meV_per_atom": 86, "magnetic_order": "none"}, "notes_on_the_results": {"notes": ["The free electrons' plasma energy is 3.14 eV (3.3 at 4° from c, 3.1 nearly perpendicular to the bc plane and 3.0 along b). The plasmon is given for light polarised in the direction in which the crystal conducts best. That polarisation's ε₁ first rises through zero at 1.96 eV, but with an ε₂ of 13 that is too damped to count as a plasmon. The lowest zero that is sharp, or has little loss, is the plasmon at 23.26 eV.", "Up to 8 eV, the mean ε₂ of the transitions between bands has a local peak of 17 at 3.1 eV. For light polarised in the direction in which the crystal conducts best, the ε₂ of the transitions between bands is already over 1 at 0.3 eV, the lowest energy that is looked at, so no onset is given. A clear window, in which it stays under 1 just above the plasmon, is looked for only where the plasmon lies under 5 eV.", "At 633 nm, by axis, ε is −0.11 + 13i at 47° from c, 0.24 + 15i at 12° from a and 0.40 + 18i along b. Depending on the polarisation, the reflectance runs from 46 to 51%, a contrast of 5 points.", "The absorption of a small sphere of it in water has no strong, clear peak between 0.5 and 5 eV, but rises to 47 μm² per μm³ by 5 eV. The sphere's plasmon needs ε₁ near −3.5 and a small ε₂.", "From 4.13 eV to 4.93 eV, ε₁ is negative for one polarisation and positive for another, and that is the widest of several such stretches. But to count as hyperbolic it has to be larger in size than ε₂ in both, and no such range is 0.05 eV wide. Within that stretch it comes nearest at 4.55 eV, where ε is −2.7 + 14i along b and 2.3 + 12i nearly perpendicular to the ab plane."]}, "run_times": {"this_property": ["r²SCAN single point with independent-particle optics (10 atoms, 8×8×8 k-mesh, 127 bands, k·p interpolation between the k-points): 4.0 min on 4 vCPUs (Intel Xeon)."]}}